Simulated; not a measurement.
{"formula": "Zn4Te3Se", "space_group": "P-43m", "property": "point defect", "of": {"defect": "Se on Zn's site"}, "method": {"name": "DD-RSH-CAM supercell at one k-point, with the atoms held where r²SCAN+rVV10 left them after a search in PBEsol, and corrected for its size", "program": "VASP 6.6.1, with our DFT code for the band gap and the permittivities, and pydefect 0.10.1 for the correction", "known_error": "This sort of defect wasn't checked systematically, but donors' levels deeper than 0.1 eV were 0.4 eV from measured ones on average, and anion vacancies' 0.2 eV."}, "notes": ["Charges from +4 to −2 were calculated, in a supercell of 48 atoms whose images lie 10.3 Å apart. There, at one mean-value k-point, away from Γ, VASP relaxed 27 defect structures with PBEsol, and then, with r²SCAN+rVV10, the best at each charge that the defect held. A relaxation stops, often at its first step in the second functional, once it is predicted to gain under 4 meV more in the first or 8 meV in the second, and that gain is counted. One that runs out of steps may have up to 50 meV left. The size correction (after Kumagai and Oba) uses a static permittivity of 10.2.", "Only the nearest neighbours are listed, so longer bonds may be left out.", "The remaining notes are on the crystal's structure and ground state.", "The gap in r²SCAN+rVV10 is typically 20 to 30% too narrow, by our tests.", "With spin–orbit coupling a gap in r²SCAN+rVV10 is usually too narrow, so it needn't be nearer the real one than the gap without."], "caution": "Some of these results are doubtful; see the notes after them.", "values": {"host_band_gap_eV": 2.53, "stable_charges": [2, 1, 0, -2], "transition_levels": [{"charges": "+2/+1", "above_valence_band_eV": 0.12, "below_conduction_band_eV": 2.41}, {"charges": "+1/0", "above_valence_band_eV": 0.37, "below_conduction_band_eV": 2.16}, {"charges": "0/-2", "above_valence_band_eV": 1.73, "below_conduction_band_eV": 0.8}]}, "structure": {"cell": {"a": 5.974}, "sites": [["Zn", "4e", 0.2406, 0.2406, 0.2406], ["Te", "3c", 0, 0.5, 0.5], ["Se", "1a", 0, 0, 0]], "relaxed_in": "r²SCAN+rVV10", "starting_structure": "an ordered model of a disordered alloy, made by putting other elements into a structure from the Materials Project or the Crystallography Open Database and relaxing it with the learned potential PET-OMat"}, "ground_state": {"method": "r²SCAN+rVV10", "program": "our DFT code", "energy_above_hull_meV_per_atom": 18, "magnetic_order": "none"}, "notes_on_the_results": {"notes": ["VASP then ran DD-RSH-CAM on five of the defect's structures and on the perfect cell, with the atoms held. Those are the states that were stable in r²SCAN or might become so, and the hybrid hasn't tested any other charge. The valence-band top is the perfect cell's highest level, moved by r²SCAN's step from its k-point to the true top, and the gap of 2.5 eV is DD-RSH-CAM's by our DFT code. These values leave out spin–orbit coupling, which narrows the ground state's gap by 0.24 eV. DD-RSH-CAM's share of exact exchange falls from 100% at short range to 13% at long range, which is the inverse of the crystal's electronic permittivity, and is half way between at 0.4 Å.", "As the Fermi level rises through the gap, the defect's charge goes from +2 to +1, then 0, then −2. (+2/+1) lies 0.12 eV above the valence-band top and 2.41 eV below the conduction-band bottom. (+1/0) lies 0.37 eV above the valence-band top and 2.16 eV below the conduction-band bottom. (0/−2) lies 1.73 eV above the valence-band top and 0.80 eV below the conduction-band bottom. It takes more than one electron at once (negative U), and there the charge −1 lies 0.27 eV higher.", "Counting from the valence-band top, the study from r²SCAN+rVV10's energies, in HSE06's gap of 2.1 eV, has (+2/+1) at 0.01 eV; (+1/0) at 0.25 eV; (0/−2) at 1.48 eV. That puts (+2/+1) 2.07 eV, (+1/0) 1.83 eV and (0/−2) 0.60 eV below HSE06's conduction-band bottom.", "At a charge of +2, it has 3 Te at 2.71 to 2.73 Å and 1 Se at 2.91 Å, where Zn had 1 Se at 2.49 Å and 3 Te at 2.62 Å. At a charge of +1, with one unpaired electron and 83% of the atoms' spin on two Se and three Te, it has 3 Te at 2.70 to 2.74 Å and 1 Se at 3.25 Å, where Zn had 1 Se at 2.49 Å and 3 Te at 2.62 Å, and lies 0.6 Å off the site. At a charge of 0, it has 3 Te at 2.70 to 2.75 Å, where Zn had 1 Se at 2.49 Å and 3 Te at 2.62 Å, and lies 1.0 Å off the site. At a charge of −2, it has 2 Zn at 2.46 to 2.71 Å and 2 Te at 2.76 to 2.79 Å, where Zn had 1 Se at 2.49 Å and 3 Te at 2.62 Å, and lies 1.6 Å off the site, and one Te atom has moved 1.2 Å away from the defect's site.", "That near the valence-band top, and at so high a charge, (+2/+1) may not lie in the gap at all, given the error of the correction for the cell's size."]}, "run_times": {"this_property": ["Our DFT code, r²SCAN DFPT permittivity and Born charges with their ground state (8 atoms, 5×5×5 k-mesh, 5×5×5 k-mesh for the density and further k-points of its own for the field's response): 55 s on 4 vCPUs (AMD EPYC).", "Our DFT code, RPA@r²SCAN dielectric matrix at one q-point with its ground state (8 atoms, 4 k-points, 890 empty bands, 150 eV screening cutoff): 13 s on 16 vCPUs (AMD EPYC).", "Our DFT code, DD-RSH-CAM single point (8 atoms, 54 k-points): 23 s on 16 vCPUs (AMD EPYC).", "Our DFT code, DD-RSH-CAM's screened stand-in single point with band energies (8 atoms, 54 k-points, bands at 1 k-point): 30 s on 16 vCPUs (AMD EPYC).", "Our DFT code, r²SCAN single point, 2 runs (8 atoms): 5 s (54 k-points) and 8 s (256 k-points) on 4 vCPUs (AMD EPYC 9R45).", "Our DFT code, r²SCAN single point with band energies, 3 runs (8 atoms): from 6 s (5×5×5 k-mesh, bands at 4 k-points) to 14 s (54 k-points, bands at 19 k-points) on 4 vCPUs, summing to 33 s.", "Our DFT code, HSE06 single point with band energies (8 atoms, 54 k-points, bands at 1 k-point): 15 s on 16 vCPUs (AMD EPYC).", "Our DFT code, r²SCAN DFPT Γ-point phonons, permittivity and Born charges with their ground state (8 atoms, 5×5×5 k-mesh, 5×5×5 k-mesh for the density and further k-points of its own for the field's response): 30 s on 16 vCPUs (AMD EPYC).", "pydefect, finite-size charge corrections, 29 runs: 2 to 4 s each on 4 vCPUs (Intel Xeon), summing to 66 s.", "Its runs, timed or not, include those on the perfect crystal, and the semilocal search for the defect's structures."]}}